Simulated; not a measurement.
{"formula": "SiAs2", "space_group": "Pbam", "property": "band gap under pressure", "method": {"name": "r²SCAN+rVV10, from cells of slightly less and more volume with the shape and atoms relaxed, at 0 K", "program": "dft", "known_error": "In our tests of r²SCAN on nine mostly stiff crystals without moments, the gap's dE/d ln V was on average 1.0 eV from the measured one and its dE/dP 7 meV per GPa, though a soft crystal's error per GPa can be many times that."}, "notes": ["Its molecules, chains or layers are only weakly bound to one another, so the modulus, and any slope per GPa, is rough.", "The remaining notes are on the crystal's structure and ground state.", "The gap in r²SCAN+rVV10 is typically 20 to 30% too narrow, by our tests."], "values": {"gap_slope_with_pressure_meV_per_GPa": -144, "gap_slope_with_log_volume_eV": 2.91, "least_direct_gap_slope_with_log_volume_eV": 3.64, "hydrostatic_bulk_modulus_GPa": 20.2}, "structure": {"cell": {"a": 10.171, "b": 15.047, "c": 3.65}, "sites": [["Si", "4g", 0.0918, 0.1462, 0], ["Si", "4h", 0.1897, 0.7641, 0.5], ["As", "4g", 0.1671, 0.2942, 0], ["As", "4g", 0.2277, 0.5449, 0], ["As", "4h", 0.0472, 0.8896, 0.5], ["As", "4h", 0.0983, 0.6141, 0.5]], "relaxed_in": "r²SCAN+rVV10", "starting_structure": "a calculated one from the Materials Project"}, "ground_state": {"method": "r²SCAN+rVV10", "program": "dft", "energy_above_hull_meV_per_atom": 0, "band_gap_eV": 1.17, "magnetic_order": "none"}, "notes_on_the_results": {"notes": ["With 2% less and more volume (steps of 0.02 in ln V), and the shape and atoms relaxed, the pressure changes by +0.45 and −0.36 GPa, which is a bulk modulus of 20.2 GPa. Each 1% of volume changes a by 0.51%, b by 0.45% and c by 0.04%.", "The r²SCAN+rVV10 gap changes by −57 meV when squeezed and by +60 meV when stretched, so dE/d ln V is 2.91 eV and dE/dP is −144.0 meV per GPa.", "The least direct gap changes by −74 meV when squeezed and by +72 meV when stretched, so its dE/d ln V is 3.64 eV and its dE/dP is −179.6 meV per GPa."]}, "run_times": {"this_property": ["r²SCAN+rVV10 relaxation in a fixed cell, 6 runs (24 atoms, 72 k-points): from 23 s (2 steps) to 63 s (7 steps) on 16 vCPUs (AMD EPYC), summing to 4.0 min.", "r²SCAN+rVV10 single point with band energies, 3 runs (24 atoms, 20 k-points, bands at 29 k-points): 11 to 16 s each on 16 vCPUs (AMD EPYC), summing to 43 s.", "Together these used 76 vCPU-minutes."]}}